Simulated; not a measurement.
{"material": "amorphous Si₆₇Al₁₇Sr₁₆ oxide", "family": "silicate glasses and oxynitrides", "design": {"base": "Si", "second": "Al", "second_percent": 17, "third": "Sr", "third_percent": 16, "fourth": null, "fourth_percent": 0, "nitrogen": 0}, "nominal_atomic_percent": {"Al": 6.17, "O": 63.7, "Si": 24.32, "Sr": 5.81}, "method": "One cell of this glass, which learned potentials quenched from the melt and DFT then relaxed. One cell's values scatter about the glass's. Springs kept the hot anions from pairing. So fast a quench leaves more disorder than a real glass has, and the composition may really crystallise or unmix. VASP then calculated the cells in r²SCAN+rVV10 at one k-point, without spin. A cell counts as relaxed if no force is over 0.15 eV/Å. A learned potential proposes how the ions follow a strain or a field, and directions in which it slides are pinned. That can leave one cell's modulus a fifth too high. The moduli are Voigt's averages, an upper bound. Neighbours are counted within 1.32 times the cation's usual distance to its three nearest anions, and their means are over the cations. The mean bond length averages each kind of bond's median. The formation energy is from the elements' crystals and molecules, whose runs had their own cutoff and k-meshes, with no correction. The electrons' responses are plain r²SCAN's. The spectrum is of independent electrons on a finer mesh, with the empty bands raised by HSE06's shift. Tauc's line is fitted where α is 30,000 to 200,000 per cm, and no gap is given where it ends well below the cells' lowest transitions. The index is at 633 nm, from ε∞ in a finite field, with that spectrum's dispersion.", "check_against_measurements": {"summary": "Against measurements on dense films and bulk glasses of oxides and oxynitrides, this method's mean error, and its root-mean-square error in a change, were: density 1% low and 5% (45 cases); Young's modulus 18% low and 21% (29 cases); index 1% high and 3% (34 cases); dielectric constant κ 3% low and 37% (76 cases); Tauc gap 13% low and 23% (31 cases, and 1 with no value). Over amorphous materials of all sorts, they were 1% high and 2% for 50 bond lengths, and 1% high and 13% for 53 coordination numbers. No formation energy or thermal conductivity was compared.", "properties": {"density": {"bar": "met", "least_change_taken_as_resolved": "12%"}, "Young's modulus": {"bar": "missed, with an error in a change of 21% (23% among films), against a bar of 11% and 64% for predicting no change", "least_change_taken_as_resolved": "26%"}, "refractive index": {"bar": "missed, with an error in a change of 4.1% among films, against a bar of 3.5% and 19% for predicting no change", "least_change_taken_as_resolved": "7%"}, "dielectric constant κ": {"bar": "missed, with an error in a change of 37% (45% among films), against a bar of 15% and 90% for predicting no change", "least_change_taken_as_resolved": "57%"}, "Tauc gap": {"bar": "missed, with an error in a change of 23%, against a bar of 9% and 39% for predicting no change", "least_change_taken_as_resolved": "26%"}, "mean bond length": {"bar": "missed, with an error in a change of 2.7% among films, against a bar of 2% and 22% for predicting no change", "least_change_taken_as_resolved": "4%"}, "mean coordination number": {"bar": "missed, with an error in a change of 13% (15% among films), against a bar of 10% and 69% for predicting no change", "least_change_taken_as_resolved": "17%"}}}, "atoms_in_the_cell": {"Al": 6, "O": 63, "Si": 24, "Sr": 6}, "density_g_per_cm3": 2.837, "youngs_modulus_gpa": 64.928, "mean_coordination": 4.417, "mean_bond_length_angstrom": 1.885, "formation_energy_ev_per_atom": -3.089, "bulk_modulus_gpa": 36.887, "shear_modulus_gpa": 26.904, "failures": [], "structure_from_the_learned_potential": {"cubic_cell_side_angstrom": 11.218, "positions_angstrom": {"Al": [[4.341, 1.759, 5.624], [2.723, 4.304, 1.09], [10.255, 0.775, 9.83], [0.713, 3.879, 3.884], [3.793, 10.745, 0.868], [3.323, 8.243, 4.918]], "O": [[7.325, 8.62, 5.627], [10.382, 6.11, 0.706], [7.867, 10.899, 1.559], [5.388, 10.294, 0.478], [9.402, 3.529, 6.935], [1.737, 3.309, 0.014], [10.292, 1.281, 8.079], [2.286, 1.762, 8.982], [8.47, 1.187, 6.063], [8.705, 10.641, 4.076], [10.659, 1.002, 4.784], [2.203, 9.173, 9.02], [9.478, 8.752, 2.305], [6.082, 4.485, 8.396], [6.015, 5.463, 6.048], [4.769, 2.465, 9.404], [6.981, 8.977, 2.967], [4.534, 4.85, 10.453], [5.525, 2.762, 6.426], [7.648, 9.181, 10.871], [1.858, 0.776, 4.327], [0.089, 5.582, 9.564], [6.31, 3.124, 2.482], [8.546, 1.961, 3.446], [7.774, 2.02, 8.418], [1.317, 4.221, 7.587], [6.985, 6.623, 3.884], [8.65, 4.282, 2.085], [0.402, 2.502, 2.907], [8.613, 5.914, 5.826], [10.666, 5.892, 7.033], [4.291, 2.307, 4.012], [3.899, 3.155, 1.549], [3.714, 7.439, 10.235], [3.188, 5.964, 1.02], [3.259, 0.894, 10.921], [0.624, 9.2, 6.908], [9.707, 7.728, 9.911], [0.19, 11.073, 2.408], [1.766, 4.749, 2.704], [0.463, 1.11, 10.754], [2.488, 9.5, 4.05], [2.652, 9.471, 0.446], [9.199, 2.001, 10.579], [8.076, 9.071, 8.283], [7.561, 4.05, 4.509], [5.842, 6.708, 0.579], [4.126, 0.026, 5.285], [4.372, 4.821, 3.518], [1.659, 6.874, 7.897], [1.008, 7.72, 10.879], [7.012, 0.575, 10.442], [2.815, 2.284, 6.443], [3.219, 8.53, 6.653], [9.818, 10.352, 9.891], [3.638, 0.027, 2.49], [2.597, 6.799, 4.263], [6.876, 3.3, 10.579], [4.996, 8.299, 4.625], [2.115, 4.322, 5.024], [3.818, 4.695, 7.014], [10.609, 4.482, 4.768], [4.328, 0.019, 8.361]], "Si": [[0.474, 0.96, 3.461], [0.673, 5.638, 8.064], [2.537, 3.845, 6.595], [10.883, 6.814, 10.603], [5.403, 4.267, 6.951], [7.239, 5.519, 5.029], [1.851, 1.834, 10.576], [5.554, 3.825, 9.775], [4.436, 6.328, 0.028], [9.034, 0.916, 4.566], [8.367, 9.825, 2.687], [7.803, 3.363, 3.049], [2.886, 5.322, 3.82], [6.546, 8.192, 4.312], [8.998, 2.004, 7.369], [9.817, 4.845, 6.102], [7.674, 1.983, 10.047], [3.141, 10.997, 3.978], [3.836, 1.177, 9.266], [2.446, 8.427, 10.449], [8.802, 9.119, 9.702], [1.884, 8.468, 7.57], [4.761, 3.292, 2.877], [6.939, 10.534, 0.267]], "Sr": [[1.18, 0.427, 6.851], [8.009, 6.77, 1.439], [5.649, 9.508, 7.254], [0.711, 8.838, 2.116], [9.472, 8.305, 6.549], [10.45, 3.603, 0.732]]}}, "structure_relaxed_by_dft": {"cubic_cell_side_angstrom": 11.152, "positions_angstrom": {"Al": [[4.377, 1.728, 5.698], [2.898, 4.298, 0.94], [10.199, 0.815, 9.792], [0.683, 3.852, 3.769], [3.808, 10.661, 0.907], [3.218, 8.179, 4.831]], "O": [[7.062, 8.495, 5.564], [10.352, 6.105, 0.714], [7.926, 10.785, 1.537], [5.403, 10.21, 0.512], [9.314, 3.582, 6.89], [1.831, 3.326, 11.068], [10.228, 1.345, 8.053], [2.277, 1.637, 8.91], [8.404, 1.208, 6.057], [8.618, 10.533, 4.125], [10.58, 0.981, 4.742], [2.253, 9.13, 8.939], [9.475, 8.622, 2.44], [5.833, 4.629, 8.51], [6.031, 5.452, 6.112], [4.691, 2.457, 9.407], [6.949, 8.889, 2.892], [4.346, 4.721, 10.654], [5.481, 2.775, 6.58], [7.625, 9.138, 10.719], [1.85, 0.867, 4.251], [0.059, 5.511, 9.491], [6.295, 3.216, 2.363], [8.424, 1.901, 3.42], [7.709, 2.111, 8.4], [1.263, 4.184, 7.487], [6.839, 6.523, 3.804], [8.696, 4.249, 2.112], [0.323, 2.469, 2.815], [8.573, 5.939, 5.682], [10.602, 5.926, 6.941], [4.56, 2.237, 4.087], [3.811, 3.042, 1.664], [3.708, 7.361, 10.19], [3.27, 6.018, 1.209], [3.26, 0.853, 10.883], [0.635, 9.132, 6.837], [9.681, 7.687, 9.811], [0.181, 10.947, 2.386], [1.725, 4.701, 2.58], [0.456, 1.155, 10.743], [2.345, 9.49, 4.088], [2.671, 9.397, 0.456], [9.146, 2.036, 10.55], [8.112, 9.047, 8.134], [7.467, 3.996, 4.494], [5.927, 6.635, 0.453], [4.034, 0.014, 5.338], [4.331, 4.773, 3.541], [1.669, 6.823, 7.894], [1.031, 7.656, 10.778], [6.977, 0.605, 10.411], [2.813, 2.281, 6.405], [3.235, 8.404, 6.577], [9.81, 10.313, 9.816], [3.669, 11.133, 2.533], [2.444, 6.757, 4.177], [6.795, 3.322, 10.577], [4.804, 8.193, 4.244], [2.073, 4.266, 4.912], [3.738, 4.745, 6.905], [10.538, 4.442, 4.698], [4.419, 11.141, 8.34]], "Si": [[0.446, 0.947, 3.397], [0.647, 5.606, 7.988], [2.49, 3.84, 6.485], [10.828, 6.768, 10.514], [5.316, 4.307, 7.005], [7.163, 5.481, 4.99], [1.868, 1.812, 10.509], [5.43, 3.812, 9.839], [4.442, 6.34, 0.112], [8.949, 0.903, 4.56], [8.352, 9.724, 2.707], [7.769, 3.346, 3.021], [2.823, 5.304, 3.687], [6.374, 8.096, 4.183], [8.93, 2.061, 7.344], [9.76, 4.866, 6.018], [7.619, 2.026, 10.027], [3.094, 10.947, 4.001], [3.841, 1.115, 9.233], [2.452, 8.382, 10.373], [8.807, 9.078, 9.573], [1.897, 8.398, 7.503], [4.775, 3.256, 2.912], [6.948, 10.463, 0.263]], "Sr": [[1.165, 0.434, 6.781], [8.037, 6.667, 1.473], [5.654, 9.298, 7.382], [0.747, 8.707, 2.14], [9.372, 8.368, 6.262], [10.487, 3.62, 0.699]]}}, "run_times": ["melt and quench on the learned potential PET-MAD-S 1.6 (with VASP's single points, to correct its pressure), 6 runs (97 to 99 atoms): 6,977 to 10,172 s each on 4 vCPUs (AMD EPYC).", "r²SCAN+rVV10 relaxation in VASP, 6 runs (97 to 99 atoms): 392 to 991 s each on 16 vCPUs (AMD EPYC, Intel Xeon).", "r²SCAN response to a field in VASP, 4 runs (97 to 99 atoms): 930 to 2,664 s each on 16 vCPUs (AMD EPYC).", "r²SCAN response to a field in VASP (again, by damped steps, as the Born charges had missed their sum rule) (99 atoms): 2,904 s on 16 vCPUs (AMD EPYC).", "r²SCAN+rVV10 force constants in VASP, 4 runs (97 to 99 atoms): 258 to 625 s each on 16 vCPUs (AMD EPYC, Intel Xeon).", "r²SCAN+rVV10 elastic constants in VASP, 6 runs (97 to 99 atoms): 837 to 1,221 s each on 16 vCPUs (AMD EPYC).", "HSE06 levels in VASP, 4 runs (97 to 99 atoms): 143 to 216 s each on 16 vCPUs (AMD EPYC, Intel Xeon).", "r²SCAN optical spectrum in VASP, 4 runs (97 to 99 atoms): 229 to 742 s each on 16 vCPUs (AMD EPYC)."]}